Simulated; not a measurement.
{"material": "amorphous Al₀.₅Pr₀.₅O₁.₂₉N₀.₁₄ on 4H-SiC", "family": "amorphous insulators on GaN and silicon carbide", "design": {"channel": "4H-SiC", "host": "Al", "guest": "Pr", "share": 0.5, "nitrogen": 0.1}, "what": "one periodic stack of amorphous Al₀.₅Pr₀.₅O₁.₂₉N₀.₁₄ and 4H-SiC(0001), with two interfaces", "formula": "Al21Pr21C120H24N8O63Si120", "method": "Quenched from the melt with the learned potential PET-MAD, and partly relaxed in r²SCAN (our DFT code) with the channel's inner planes held. The barriers use this stack's line-up, HSE06 edges for the channel, and dielectric-dependent PBE0 edges for the vibrating glass. The channel is two mirrored halves, whose backs are capped with hydrogen and face each other across a gap.", "check_against_measurements": {"summary": "Barriers for holes were compared with 18 photoemission values from three groups, mostly of simple oxides on GaN. A change of insulator within one group's values was 0.63 eV off, against 1.03 eV for predicting no change, but among the metal oxides alone it was hardly better than predicting no change. Barriers for electrons failed the same check (1.6 eV off, no better than no change), and oxynitrides, the interface's own dipole and the other properties are unchecked.", "properties": {"barrier for holes": {"bar": "missed, with an error in a change of 0.63 eV, where 0.5 was allowed and predicting no change gives 1.03", "least_change_taken_as_resolved": "0.65 eV"}}, "failed": {"barrier for electrons": "an error in a change of 1.63 eV, against a bar of 0.50 and 1.60 for predicting no change"}}, "known_limit": "Against 12 measured cases on GaN and SiC, ten of this method's conduction edges were within about 0.8 eV, as often high as low. MgO's was about 3 eV too low, and that of an oxide of Al and Ti 1.5 eV too high. So a change in the barrier for electrons between insulators was no better than predicting none. Where our DFT code holds a lanthanide's 4f shell in the core, it uses pslibrary's PAW files with an added f projector. That projector was set by agreement with VASP, so a repeat in VASP isn't wholly independent.", "caveats": ["The learned potential treated Pr as La. DFT has Pr with its 4f shell in the core, so the edges leave out any 4f levels.", "By our own rule, a cell is partly crystallised if its cations' strongest Bragg peak is over half a perfect crystal's. Glassy ones have 0.15 to 0.4 of it, and some lie between.", "The hybrid's gaps of these glasses can miss those of real films by about 2 eV either way. Silica's is 9.9 eV against a measured 8.9 (Afanas'ev and Stesmans, 2000), and MgO's barriers on GaN are 2.3 eV for holes and 0.1 for electrons, against a measured 1.2 and 2.8 (Supardan and colleagues, 2019)."], "against_photoemission": "This very pair wasn't compared. In the check's Al₂O₃ on 4H-SiC, the insulator's conduction edge over the channel's valence edge is 0.82 eV below one group's measured value, and the barrier for holes is 0.71 eV above one group's measured value. In the check's Al₂Hf₂O₇ on 4H-SiC, the insulator's conduction edge over the channel's valence edge is 0.24 eV below one group's measured value, and the barrier for holes is 1.01 eV above one group's measured value. Nitrogen moves the valence edge, and this design may miss by another amount.", "quench_ps": 13.8, "partly_crystallised": false, "strongest_bragg_peak_of_the_cations": 0.182, "barriers_ev": {"electrons": 0.989, "holes": 0.996}, "r2scan_gap_at_one_k_point_ev": 2.602, "largest_force_left_ev_angstrom": 0.108, "structure_from_learned_potential": {"lattice_angstrom": [[9.228, 5.328, 0.0], [-9.228, 5.328, 0.0], [0.0, 0.0, 46.634]], "sites_fractional": [["Si", 0.0006, 0.5021, 0.5872], ["Si", 0.1663, 0.8341, 0.5882], ["Si", 1.0, 0.0027, 0.5869], ["Si", 0.1643, 0.3303, 0.5868], ["Si", 0.3224, 0.6605, 0.5908], ["Si", 0.3418, 0.1689, 0.5879], ["Si", 0.5, 0.5024, 0.5871], ["Si", 0.6745, 0.835, 0.5869], ["Si", 0.5014, 0.9982, 0.5876], ["Si", 0.6685, 0.3361, 0.5847], ["Si", 0.8341, 0.67, 0.5875], ["Si", 0.8315, 0.1683, 0.5878], ["C", 0.1663, 0.6678, 0.5744], ["C", 0.335, 0.9992, 0.5746], ["C", 0.1708, 0.1667, 0.5747], ["C", 0.331, 0.5002, 0.5755], ["C", 0.498, 0.8271, 0.5765], ["C", 0.5015, 0.3366, 0.5732], ["C", 0.668, 0.667, 0.5734], ["C", 0.8345, 0.0044, 0.5735], ["C", 0.6659, 0.1665, 0.5739], ["C", 0.836, 0.5047, 0.5739], ["C", 0.9996, 0.8348, 0.5745], ["C", 0.9988, 0.3334, 0.5737], ["Si", 0.1671, 0.6669, 0.5338], ["Si", 0.3335, 0.9998, 0.5338], ["Si", 0.1675, 0.1666, 0.5338], ["Si", 0.3328, 0.5006, 0.5341], ["Si", 0.4988, 0.8313, 0.5344], ["Si", 0.4998, 0.3338, 0.5331], ["Si", 0.6671, 0.6666, 0.5333], ["Si", 0.8336, 0.0011, 0.5333], ["Si", 0.6665, 0.1663, 0.5333], ["Si", 0.8342, 0.5015, 0.5333], ["Si", 0.9997, 0.8332, 0.5337], ["Si", 0.9996, 0.3331, 0.5335], ["C", 0.1667, 0.5, 0.5203], ["C", 0.3333, 0.8333, 0.5203], ["C", 0.1667, 1.0, 0.5203], ["C", 0.3333, 0.3333, 0.5203], ["C", 0.5, 0.6667, 0.5203], ["C", 0.5, 0.1667, 0.5203], ["C", 0.6667, 0.5, 0.5203], ["C", 0.8333, 0.8333, 0.5203], ["C", 0.6667, 1.0, 0.5203], ["C", 0.8333, 0.3333, 0.5203], ["C", 0.0, 0.6667, 0.5203], ["C", 0.0, 0.1667, 0.5203], ["Si", 0.1667, 0.5, 0.4797], ["Si", 0.3333, 0.8333, 0.4797], ["Si", 0.1667, 1.0, 0.4797], ["Si", 0.3333, 0.3333, 0.4797], ["Si", 0.5, 0.6667, 0.4797], ["Si", 0.5, 0.1667, 0.4797], ["Si", 0.6667, 0.5, 0.4797], ["Si", 0.8333, 0.8333, 0.4797], ["Si", 0.6667, 1.0, 0.4797], ["Si", 0.8333, 0.3333, 0.4797], ["Si", 0.0, 0.6667, 0.4797], ["Si", 0.0, 0.1667, 0.4797], ["C", 0.1667, 0.6667, 0.4661], ["C", 0.3333, 0.0, 0.4661], ["C", 0.1667, 0.1667, 0.4661], ["C", 0.3333, 0.5, 0.4661], ["C", 0.5, 0.8333, 0.4661], ["C", 0.5, 0.3333, 0.4661], ["C", 0.6667, 0.6667, 0.4661], ["C", 0.8333, 0.0, 0.4661], ["C", 0.6667, 0.1667, 0.4661], ["C", 0.8333, 0.5, 0.4661], ["C", 0.0, 0.8333, 0.4661], ["C", 0.0, 0.3333, 0.4661], ["Si", 0.1667, 0.6667, 0.4257], ["Si", 0.3333, 0.0, 0.4257], ["Si", 0.1667, 0.1667, 0.4257], ["Si", 0.3333, 0.5, 0.4257], ["Si", 0.5, 0.8333, 0.4257], ["Si", 0.5, 0.3333, 0.4257], ["Si", 0.6667, 0.6667, 0.4257], ["Si", 0.8333, 0.0, 0.4257], ["Si", 0.6667, 0.1667, 0.4257], ["Si", 0.8333, 0.5, 0.4257], ["Si", 0.0, 0.8333, 0.4257], ["Si", 0.0, 0.3333, 0.4257], ["C", 1.0, 0.5, 0.4123], ["C", 0.1667, 0.8333, 0.4123], ["C", 0.0, 0.0, 0.4123], ["C", 0.1667, 0.3333, 0.4123], ["C", 0.3333, 0.6667, 0.4123], ["C", 0.3333, 0.1667, 0.4123], ["C", 0.5, 0.5, 0.4123], ["C", 0.6667, 0.8333, 0.4123], ["C", 0.5, 1.0, 0.4123], ["C", 0.6667, 0.3333, 0.4123], ["C", 0.8333, 0.6667, 0.4123], ["C", 0.8333, 0.1667, 0.4123], ["Si", 1.0, 0.5, 0.3717], ["Si", 0.1667, 0.8333, 0.3717], ["Si", 0.0, 0.0, 0.3717], ["Si", 0.1667, 0.3333, 0.3717], ["Si", 0.3333, 0.6667, 0.3717], ["Si", 0.3333, 0.1667, 0.3717], ["Si", 0.5, 0.5, 0.3717], ["Si", 0.6667, 0.8333, 0.3717], ["Si", 0.5, 1.0, 0.3717], ["Si", 0.6667, 0.3333, 0.3717], ["Si", 0.8333, 0.6667, 0.3717], ["Si", 0.8333, 0.1667, 0.3717], ["C", 0.1667, 0.6667, 0.3582], ["C", 0.3333, 0.0, 0.3582], ["C", 0.1667, 0.1667, 0.3582], ["C", 0.3333, 0.5, 0.3582], ["C", 0.5, 0.8333, 0.3582], ["C", 0.5, 0.3333, 0.3582], ["C", 0.6667, 0.6667, 0.3582], ["C", 0.8333, 0.0, 0.3582], ["C", 0.6667, 0.1667, 0.3582], ["C", 0.8333, 0.5, 0.3582], ["C", 0.0, 0.8333, 0.3582], ["C", 0.0, 0.3333, 0.3582], ["H", 0.1667, 0.6667, 0.3352], ["H", 0.3333, 0.0, 0.3352], ["H", 0.1667, 0.1667, 0.3352], ["H", 0.3333, 0.5, 0.3352], ["H", 0.5, 0.8333, 0.3352], ["H", 0.5, 0.3333, 0.3352], ["H", 0.6667, 0.6667, 0.3352], ["H", 0.8333, 0.0, 0.3352], ["H", 0.6667, 0.1667, 0.3352], ["H", 0.8333, 0.5, 0.3352], ["H", 0.0, 0.8333, 0.3352], ["H", 0.0, 0.3333, 0.3352], ["Si", 0.9955, 0.5017, 0.0005], ["Si", 0.1668, 0.8323, 0.0011], ["Si", 0.0006, 0.0022, 0.0011], ["Si", 0.1667, 0.3384, 0.9986], ["Si", 0.3338, 0.6682, 0.0013], ["Si", 0.3329, 0.1679, 0.0], ["Si", 0.503, 0.5036, 0.997], ["Si", 0.6666, 0.8348, 0.9997], ["Si", 0.4967, 0.9972, 0.0015], ["Si", 0.6599, 0.3302, 0.0006], ["Si", 0.8329, 0.6699, 0.0001], ["Si", 0.8339, 0.1684, 0.0003], ["C", 0.1648, 0.666, 0.0142], ["C", 0.3324, 0.001, 0.014], ["C", 0.1671, 0.1708, 0.0129], ["C", 0.3352, 0.5009, 0.0126], ["C", 0.5003, 0.8336, 0.0138], ["C", 0.4974, 0.3349, 0.0128], ["C", 0.6663, 0.6688, 0.0133], ["C", 0.8334, 0.0016, 0.0131], ["C", 0.6658, 0.1666, 0.0137], ["C", 0.8283, 0.4993, 0.0126], ["C", 0.0004, 0.8345, 0.0138], ["C", 0.9992, 0.3353, 0.0131], ["Si", 0.1663, 0.6664, 0.0544], ["Si", 0.3331, 0.0003, 0.0544], ["Si", 0.167, 0.168, 0.0539], ["Si", 0.334, 0.4998, 0.0535], ["Si", 0.5002, 0.833, 0.0543], ["Si", 0.4994, 0.334, 0.0538], ["Si", 0.6661, 0.6668, 0.0537], ["Si", 0.8333, 0.0001, 0.054], ["Si", 0.6667, 0.1669, 0.0543], ["Si", 0.8322, 0.4998, 0.0539], ["Si", 0.9999, 0.8335, 0.0543], ["Si", 0.0002, 0.3337, 0.0539], ["C", 0.1667, 0.5, 0.0674], ["C", 0.3333, 0.8333, 0.0674], ["C", 0.1667, 1.0, 0.0674], ["C", 0.3333, 0.3333, 0.0674], ["C", 0.5, 0.6667, 0.0674], ["C", 0.5, 0.1667, 0.0674], ["C", 0.6667, 0.5, 0.0674], ["C", 0.8333, 0.8333, 0.0674], ["C", 0.6667, 1.0, 0.0674], ["C", 0.8333, 0.3333, 0.0674], ["C", 0.0, 0.6667, 0.0674], ["C", 0.0, 0.1667, 0.0674], ["Si", 0.1667, 0.5, 0.108], ["Si", 0.3333, 0.8333, 0.108], ["Si", 0.1667, 1.0, 0.108], ["Si", 0.3333, 0.3333, 0.108], ["Si", 0.5, 0.6667, 0.108], ["Si", 0.5, 0.1667, 0.108], ["Si", 0.6667, 0.5, 0.108], ["Si", 0.8333, 0.8333, 0.108], ["Si", 0.6667, 1.0, 0.108], ["Si", 0.8333, 0.3333, 0.108], ["Si", 0.0, 0.6667, 0.108], ["Si", 0.0, 0.1667, 0.108], ["C", 0.1667, 0.6667, 0.1215], ["C", 0.3333, 0.0, 0.1215], ["C", 0.1667, 0.1667, 0.1215], ["C", 0.3333, 0.5, 0.1215], ["C", 0.5, 0.8333, 0.1215], ["C", 0.5, 0.3333, 0.1215], ["C", 0.6667, 0.6667, 0.1215], ["C", 0.8333, 0.0, 0.1215], ["C", 0.6667, 0.1667, 0.1215], ["C", 0.8333, 0.5, 0.1215], ["C", 0.0, 0.8333, 0.1215], ["C", 0.0, 0.3333, 0.1215], ["Si", 0.1667, 0.6667, 0.162], ["Si", 0.3333, 0.0, 0.162], ["Si", 0.1667, 0.1667, 0.162], ["Si", 0.3333, 0.5, 0.162], ["Si", 0.5, 0.8333, 0.162], ["Si", 0.5, 0.3333, 0.162], ["Si", 0.6667, 0.6667, 0.162], ["Si", 0.8333, 0.0, 0.162], ["Si", 0.6667, 0.1667, 0.162], ["Si", 0.8333, 0.5, 0.162], ["Si", 0.0, 0.8333, 0.162], ["Si", 0.0, 0.3333, 0.162], ["C", 1.0, 0.5, 0.1754], ["C", 0.1667, 0.8333, 0.1754], ["C", 0.0, 0.0, 0.1754], ["C", 0.1667, 0.3333, 0.1754], ["C", 0.3333, 0.6667, 0.1754], ["C", 0.3333, 0.1667, 0.1754], ["C", 0.5, 0.5, 0.1754], ["C", 0.6667, 0.8333, 0.1754], ["C", 0.5, 1.0, 0.1754], ["C", 0.6667, 0.3333, 0.1754], ["C", 0.8333, 0.6667, 0.1754], ["C", 0.8333, 0.1667, 0.1754], ["Si", 1.0, 0.5, 0.216], ["Si", 0.1667, 0.8333, 0.216], ["Si", 0.0, 0.0, 0.216], ["Si", 0.1667, 0.3333, 0.216], ["Si", 0.3333, 0.6667, 0.216], ["Si", 0.3333, 0.1667, 0.216], ["Si", 0.5, 0.5, 0.216], ["Si", 0.6667, 0.8333, 0.216], ["Si", 0.5, 1.0, 0.216], ["Si", 0.6667, 0.3333, 0.216], ["Si", 0.8333, 0.6667, 0.216], ["Si", 0.8333, 0.1667, 0.216], ["C", 0.1667, 0.6667, 0.2295], ["C", 0.3333, 0.0, 0.2295], ["C", 0.1667, 0.1667, 0.2295], ["C", 0.3333, 0.5, 0.2295], ["C", 0.5, 0.8333, 0.2295], ["C", 0.5, 0.3333, 0.2295], ["C", 0.6667, 0.6667, 0.2295], ["C", 0.8333, 0.0, 0.2295], ["C", 0.6667, 0.1667, 0.2295], ["C", 0.8333, 0.5, 0.2295], ["C", 0.0, 0.8333, 0.2295], ["C", 0.0, 0.3333, 0.2295], ["H", 0.1667, 0.6667, 0.2524], ["H", 0.3333, 0.0, 0.2524], ["H", 0.1667, 0.1667, 0.2524], ["H", 0.3333, 0.5, 0.2524], ["H", 0.5, 0.8333, 0.2524], ["H", 0.5, 0.3333, 0.2524], ["H", 0.6667, 0.6667, 0.2524], ["H", 0.8333, 0.0, 0.2524], ["H", 0.6667, 0.1667, 0.2524], ["H", 0.8333, 0.5, 0.2524], ["H", 0.0, 0.8333, 0.2524], ["H", 0.0, 0.3333, 0.2524], ["O", 0.0018, 0.5122, 0.9651], ["Al", 0.1503, 0.3409, 0.7925], ["Pr", 0.1725, 0.7611, 0.7773], ["O", 0.1592, 0.3585, 0.9635], ["Pr", 0.3331, 0.2574, 0.7515], ["O", 0.9133, 0.0157, 0.7177], ["Al", 0.1684, 0.996, 0.9525], ["N", 0.024, 0.9072, 0.6701], ["O", 0.9918, 0.0003, 0.6218], ["O", 0.8134, 0.251, 0.7488], ["O", 0.0521, 0.5905, 0.8153], ["O", 0.5139, 0.5089, 0.6222], ["O", 0.6708, 0.8326, 0.9643], ["Al", 0.6601, 0.4956, 0.6356], ["Pr", 0.5549, 0.5878, 0.8169], ["O", 0.4893, 0.7088, 0.898], ["O", 0.6757, 0.3528, 0.6198], ["O", 0.4389, 0.3016, 0.9078], ["Al", 0.6845, 0.6886, 0.9474], ["O", 0.3373, 0.7831, 0.8223], ["O", 0.7266, 0.788, 0.8498], ["Pr", 0.3681, 0.9925, 0.718], ["N", 0.5109, 0.1847, 0.7472], ["Al", 0.5396, 0.3688, 0.9404], ["O", 0.102, 0.1939, 0.8992], ["N", 0.1005, 0.862, 0.7317], ["O", 0.6199, 0.4195, 0.6693], ["O", 0.1851, 0.5773, 0.9172], ["O", 0.1695, 0.3675, 0.7543], ["Pr", 0.3632, 0.6239, 0.737], ["O", 0.6418, 0.007, 0.6883], ["O", 0.5492, 0.5233, 0.8692], ["Al", 0.6454, 0.7105, 0.8836], ["O", 0.7573, 0.9295, 0.7897], ["N", 0.686, 0.2288, 0.8079], ["O", 0.3343, 0.9889, 0.6685], ["O", 0.1585, 0.8259, 0.6224], ["Pr", 0.9425, 0.7446, 0.8401], ["O", 0.6384, 0.7882, 0.7291], ["Al", 0.1527, 0.8507, 0.6588], ["O", 0.1145, 0.938, 0.918], ["N", 0.3459, 0.0685, 0.8289], ["Al", 0.6582, 0.1521, 0.952], ["O", 0.4986, 0.498, 0.7435], ["O", 0.061, 0.0192, 0.8447], ["O", 0.1835, 0.4923, 0.8574], ["O", 0.3211, 0.6665, 0.9662], ["O", 0.7048, 0.8405, 0.6214], ["O", 0.1085, 0.5881, 0.7349], ["Al", 0.2188, 0.596, 0.827], ["O", 0.8248, 0.5403, 0.8696], ["Pr", 0.5219, 0.8126, 0.6523], ["Pr", 0.8625, 0.8322, 0.7628], ["Pr", 0.2032, 0.1702, 0.6557], ["O", 0.7035, 0.4616, 0.9194], ["Pr", 0.8855, 0.3729, 0.8424], ["O", 0.9934, 0.2776, 0.8124], ["Pr", 0.9409, 0.6609, 0.9193], ["O", 0.3657, 0.1774, 0.6225], ["O", 0.8199, 0.1636, 0.9646], ["O", 0.6375, 0.1009, 0.917], ["O", 0.3463, 0.6379, 0.6853], ["O", 0.8339, 0.6797, 0.9649], ["Al", 0.8654, 0.851, 0.6448], ["O", 0.1118, 0.6879, 0.6783], ["O", 0.8436, 0.5886, 0.7245], ["O", 0.5042, 0.9977, 0.9661], ["Pr", 0.4018, 0.8254, 0.9226], ["Al", 0.0326, 0.6783, 0.7153], ["Pr", 0.5718, 0.1728, 0.6562], ["Al", 0.5293, 0.2256, 0.8251], ["Al", 0.0629, 0.9825, 0.7072], ["O", 0.3002, 0.649, 0.6271], ["O", 0.1914, 0.1999, 0.7953], ["Al", 0.735, 0.9219, 0.7032], ["O", 0.8361, 0.1854, 0.6235], ["N", 0.5267, 0.5108, 0.9604], ["Al", 0.1803, 0.0561, 0.8149], ["O", 0.0165, 0.0082, 0.9656], ["O", 0.0028, 0.4923, 0.6223], ["Pr", 0.7132, 0.3958, 0.7688], ["O", 0.1567, 0.8265, 0.865], ["O", 0.1708, 0.8424, 0.9659], ["N", 0.228, 0.1633, 0.7055], ["O", 0.4494, 0.9617, 0.8756], ["Pr", 0.992, 0.2993, 0.7217], ["O", 0.7848, 0.1415, 0.8678], ["O", 0.7726, 0.6418, 0.7948], ["Pr", 0.9028, 0.0405, 0.9234], ["Al", 0.9965, 0.3357, 0.6355], ["Pr", 0.2423, 0.0916, 0.8821], ["Al", 0.1899, 0.5843, 0.6633], ["Pr", 0.6288, 0.0481, 0.7725], ["O", 0.5174, 0.9989, 0.6225], ["Al", 0.1586, 0.5167, 0.9522], ["O", 0.2911, 0.522, 0.8015], ["O", 0.6355, 0.2989, 0.9646], ["O", 0.8182, 0.6675, 0.6246], ["Pr", 0.8593, 0.0402, 0.8326], ["Pr", 0.6481, 0.58, 0.7048], ["O", 0.0614, 0.3956, 0.6703], ["Al", 0.6193, 0.1173, 0.8802], ["O", 0.7295, 0.8042, 0.6741], ["O", 0.3927, 0.8437, 0.7538], ["N", 0.7785, 0.7711, 0.9127], ["O", 0.1447, 0.3205, 0.6221], ["Al", 0.3256, 0.9023, 0.8465], ["O", 0.3257, 0.1569, 0.9643], ["O", 0.0663, 0.8908, 0.796], ["Al", 0.6312, 0.4241, 0.884], ["O", 0.5986, 0.2627, 0.8641], ["O", 0.5233, 0.3707, 0.8074], ["Pr", 0.289, 0.4501, 0.8944]]}, "structure_after_r2scan": {"lattice_angstrom": [[9.228, 5.328, 0.0], [-9.228, 5.328, 0.0], [0.0, 0.0, 46.634]], "sites_fractional": [["Si", 0.0003, 0.5019, 0.5873], ["Si", 0.1666, 0.8341, 0.5889], ["Si", 0.9989, 0.0012, 0.5869], ["Si", 0.1642, 0.3304, 0.587], ["Si", 0.323, 0.6603, 0.591], ["Si", 0.3427, 0.1684, 0.5882], ["Si", 0.4999, 0.5017, 0.5871], ["Si", 0.6745, 0.8343, 0.5869], ["Si", 0.5017, 0.9971, 0.5884], ["Si", 0.6682, 0.3351, 0.5852], ["Si", 0.8336, 0.6684, 0.5873], ["Si", 0.8321, 0.1677, 0.5881], ["C", 0.1663, 0.668, 0.5748], ["C", 0.3353, 0.9986, 0.5749], ["C", 0.1707, 0.1662, 0.5751], ["C", 0.3309, 0.4997, 0.5755], ["C", 0.4985, 0.8271, 0.5766], ["C", 0.5014, 0.3358, 0.5732], ["C", 0.6678, 0.6664, 0.5733], ["C", 0.8344, 0.0038, 0.5735], ["C", 0.6659, 0.1657, 0.5742], ["C", 0.8355, 0.5032, 0.5738], ["C", 0.9999, 0.8339, 0.5746], ["C", 0.9991, 0.3334, 0.5737], ["Si", 0.1671, 0.667, 0.5341], ["Si", 0.3337, 0.9996, 0.5342], ["Si", 0.1676, 0.1664, 0.534], ["Si", 0.3328, 0.5005, 0.5342], ["Si", 0.4988, 0.8312, 0.5346], ["Si", 0.4998, 0.3335, 0.5333], ["Si", 0.667, 0.6665, 0.5333], ["Si", 0.8335, 0.0011, 0.5334], ["Si", 0.6664, 0.1661, 0.5337], ["Si", 0.8341, 0.5012, 0.5334], ["Si", 0.9997, 0.833, 0.5339], ["Si", 0.9995, 0.333, 0.5336], ["C", 0.1667, 0.5, 0.5203], ["C", 0.3333, 0.8333, 0.5203], ["C", 0.1667, 1.0, 0.5203], ["C", 0.3333, 0.3333, 0.5203], ["C", 0.5, 0.6667, 0.5203], ["C", 0.5, 0.1667, 0.5203], ["C", 0.6667, 0.5, 0.5203], ["C", 0.8333, 0.8333, 0.5203], ["C", 0.6667, 1.0, 0.5203], ["C", 0.8333, 0.3333, 0.5203], ["C", 0.0, 0.6667, 0.5203], ["C", 0.0, 0.1667, 0.5203], ["Si", 0.1667, 0.5, 0.4797], ["Si", 0.3333, 0.8333, 0.4797], ["Si", 0.1667, 1.0, 0.4797], ["Si", 0.3333, 0.3333, 0.4797], ["Si", 0.5, 0.6667, 0.4797], ["Si", 0.5, 0.1667, 0.4797], ["Si", 0.6667, 0.5, 0.4797], ["Si", 0.8333, 0.8333, 0.4797], ["Si", 0.6667, 1.0, 0.4797], ["Si", 0.8333, 0.3333, 0.4797], ["Si", 0.0, 0.6667, 0.4797], ["Si", 0.0, 0.1667, 0.4797], ["C", 0.1667, 0.6667, 0.4661], ["C", 0.3333, 0.0, 0.4661], ["C", 0.1667, 0.1667, 0.4661], ["C", 0.3333, 0.5, 0.4661], ["C", 0.5, 0.8333, 0.4661], ["C", 0.5, 0.3333, 0.4661], ["C", 0.6667, 0.6667, 0.4661], ["C", 0.8333, 0.0, 0.4661], ["C", 0.6667, 0.1667, 0.4661], ["C", 0.8333, 0.5, 0.4661], ["C", 0.0, 0.8333, 0.4661], ["C", 0.0, 0.3333, 0.4661], ["Si", 0.1667, 0.6667, 0.4257], ["Si", 0.3333, 0.0, 0.4257], ["Si", 0.1667, 0.1667, 0.4257], ["Si", 0.3333, 0.5, 0.4257], ["Si", 0.5, 0.8333, 0.4257], ["Si", 0.5, 0.3333, 0.4257], ["Si", 0.6667, 0.6667, 0.4257], ["Si", 0.8333, 0.0, 0.4257], ["Si", 0.6667, 0.1667, 0.4257], ["Si", 0.8333, 0.5, 0.4257], ["Si", 0.0, 0.8333, 0.4257], ["Si", 0.0, 0.3333, 0.4257], ["C", 1.0, 0.5, 0.4123], ["C", 0.1667, 0.8333, 0.4123], ["C", 0.0, 0.0, 0.4123], ["C", 0.1667, 0.3333, 0.4123], ["C", 0.3333, 0.6667, 0.4123], ["C", 0.3333, 0.1667, 0.4123], ["C", 0.5, 0.5, 0.4123], ["C", 0.6667, 0.8333, 0.4123], ["C", 0.5, 1.0, 0.4123], ["C", 0.6667, 0.3333, 0.4123], ["C", 0.8333, 0.6667, 0.4123], ["C", 0.8333, 0.1667, 0.4123], ["Si", 1.0, 0.5, 0.3717], ["Si", 0.1667, 0.8333, 0.3717], ["Si", 0.0, 0.0, 0.3717], ["Si", 0.1667, 0.3333, 0.3717], ["Si", 0.3333, 0.6667, 0.3717], ["Si", 0.3333, 0.1667, 0.3717], ["Si", 0.5, 0.5, 0.3717], ["Si", 0.6667, 0.8333, 0.3717], ["Si", 0.5, 1.0, 0.3717], ["Si", 0.6667, 0.3333, 0.3717], ["Si", 0.8333, 0.6667, 0.3717], ["Si", 0.8333, 0.1667, 0.3717], ["C", 0.1667, 0.6667, 0.3582], ["C", 0.3333, 0.0, 0.3582], ["C", 0.1667, 0.1667, 0.3582], ["C", 0.3333, 0.5, 0.3582], ["C", 0.5, 0.8333, 0.3582], ["C", 0.5, 0.3333, 0.3582], ["C", 0.6667, 0.6667, 0.3582], ["C", 0.8333, 0.0, 0.3582], ["C", 0.6667, 0.1667, 0.3582], ["C", 0.8333, 0.5, 0.3582], ["C", 0.0, 0.8333, 0.3582], ["C", 0.0, 0.3333, 0.3582], ["H", 0.1667, 0.6667, 0.3352], ["H", 0.3333, 0.0, 0.3352], ["H", 0.1667, 0.1667, 0.3352], ["H", 0.3333, 0.5, 0.3352], ["H", 0.5, 0.8333, 0.3352], ["H", 0.5, 0.3333, 0.3352], ["H", 0.6667, 0.6667, 0.3352], ["H", 0.8333, 0.0, 0.3352], ["H", 0.6667, 0.1667, 0.3352], ["H", 0.8333, 0.5, 0.3352], ["H", 0.0, 0.8333, 0.3352], ["H", 0.0, 0.3333, 0.3352], ["Si", 0.9963, 0.5005, 0.0], ["Si", 0.1661, 0.8305, 0.0011], ["Si", 0.0001, 0.0008, 0.0006], ["Si", 0.167, 0.3367, 0.9988], ["Si", 0.3337, 0.6668, 0.0016], ["Si", 0.3317, 0.1649, 0.0], ["Si", 0.5036, 0.5009, 0.9965], ["Si", 0.6657, 0.8324, 0.9993], ["Si", 0.4964, 0.9954, 0.0009], ["Si", 0.6597, 0.3278, 0.9999], ["Si", 0.8338, 0.6684, 0.9999], ["Si", 0.8346, 0.1668, 0.0004], ["C", 0.1646, 0.6646, 0.0142], ["C", 0.3327, 0.9989, 0.014], ["C", 0.1663, 0.169, 0.013], ["C", 0.336, 0.4997, 0.0127], ["C", 0.5004, 0.8325, 0.0137], ["C", 0.4975, 0.3325, 0.0126], ["C", 0.6665, 0.667, 0.013], ["C", 0.8328, 0.9994, 0.0129], ["C", 0.6657, 0.1649, 0.0134], ["C", 0.8286, 0.4975, 0.0123], ["C", 1.0, 0.8334, 0.0139], ["C", 0.9992, 0.3341, 0.0132], ["Si", 0.1661, 0.6661, 0.0543], ["Si", 0.3333, 0.9998, 0.0542], ["Si", 0.1668, 0.1677, 0.0537], ["Si", 0.3343, 0.4995, 0.0534], ["Si", 0.5003, 0.8329, 0.0541], ["Si", 0.4993, 0.3336, 0.0535], ["Si", 0.6661, 0.6665, 0.0535], ["Si", 0.8332, 0.9995, 0.0538], ["Si", 0.6665, 0.1665, 0.054], ["Si", 0.8321, 0.4993, 0.0536], ["Si", 0.9997, 0.8333, 0.0541], ["Si", 0.0001, 0.3335, 0.0538], ["C", 0.1667, 0.5, 0.0674], ["C", 0.3333, 0.8333, 0.0674], ["C", 0.1667, 1.0, 0.0674], ["C", 0.3333, 0.3333, 0.0674], ["C", 0.5, 0.6667, 0.0674], ["C", 0.5, 0.1667, 0.0674], ["C", 0.6667, 0.5, 0.0674], ["C", 0.8333, 0.8333, 0.0674], ["C", 0.6667, 1.0, 0.0674], ["C", 0.8333, 0.3333, 0.0674], ["C", 0.0, 0.6667, 0.0674], ["C", 0.0, 0.1667, 0.0674], ["Si", 0.1667, 0.5, 0.108], ["Si", 0.3333, 0.8333, 0.108], ["Si", 0.1667, 1.0, 0.108], ["Si", 0.3333, 0.3333, 0.108], ["Si", 0.5, 0.6667, 0.108], ["Si", 0.5, 0.1667, 0.108], ["Si", 0.6667, 0.5, 0.108], ["Si", 0.8333, 0.8333, 0.108], ["Si", 0.6667, 1.0, 0.108], ["Si", 0.8333, 0.3333, 0.108], ["Si", 0.0, 0.6667, 0.108], ["Si", 0.0, 0.1667, 0.108], ["C", 0.1667, 0.6667, 0.1215], ["C", 0.3333, 0.0, 0.1215], ["C", 0.1667, 0.1667, 0.1215], ["C", 0.3333, 0.5, 0.1215], ["C", 0.5, 0.8333, 0.1215], ["C", 0.5, 0.3333, 0.1215], ["C", 0.6667, 0.6667, 0.1215], ["C", 0.8333, 0.0, 0.1215], ["C", 0.6667, 0.1667, 0.1215], ["C", 0.8333, 0.5, 0.1215], ["C", 0.0, 0.8333, 0.1215], ["C", 0.0, 0.3333, 0.1215], ["Si", 0.1667, 0.6667, 0.162], ["Si", 0.3333, 0.0, 0.162], ["Si", 0.1667, 0.1667, 0.162], ["Si", 0.3333, 0.5, 0.162], ["Si", 0.5, 0.8333, 0.162], ["Si", 0.5, 0.3333, 0.162], ["Si", 0.6667, 0.6667, 0.162], ["Si", 0.8333, 0.0, 0.162], ["Si", 0.6667, 0.1667, 0.162], ["Si", 0.8333, 0.5, 0.162], ["Si", 0.0, 0.8333, 0.162], ["Si", 0.0, 0.3333, 0.162], ["C", 1.0, 0.5, 0.1754], ["C", 0.1667, 0.8333, 0.1754], ["C", 0.0, 0.0, 0.1754], ["C", 0.1667, 0.3333, 0.1754], ["C", 0.3333, 0.6667, 0.1754], ["C", 0.3333, 0.1667, 0.1754], ["C", 0.5, 0.5, 0.1754], ["C", 0.6667, 0.8333, 0.1754], ["C", 0.5, 1.0, 0.1754], ["C", 0.6667, 0.3333, 0.1754], ["C", 0.8333, 0.6667, 0.1754], ["C", 0.8333, 0.1667, 0.1754], ["Si", 1.0, 0.5, 0.216], ["Si", 0.1667, 0.8333, 0.216], ["Si", 0.0, 0.0, 0.216], ["Si", 0.1667, 0.3333, 0.216], ["Si", 0.3333, 0.6667, 0.216], ["Si", 0.3333, 0.1667, 0.216], ["Si", 0.5, 0.5, 0.216], ["Si", 0.6667, 0.8333, 0.216], ["Si", 0.5, 1.0, 0.216], ["Si", 0.6667, 0.3333, 0.216], ["Si", 0.8333, 0.6667, 0.216], ["Si", 0.8333, 0.1667, 0.216], ["C", 0.1667, 0.6667, 0.2295], ["C", 0.3333, 0.0, 0.2295], ["C", 0.1667, 0.1667, 0.2295], ["C", 0.3333, 0.5, 0.2295], ["C", 0.5, 0.8333, 0.2295], ["C", 0.5, 0.3333, 0.2295], ["C", 0.6667, 0.6667, 0.2295], ["C", 0.8333, 0.0, 0.2295], ["C", 0.6667, 0.1667, 0.2295], ["C", 0.8333, 0.5, 0.2295], ["C", 0.0, 0.8333, 0.2295], ["C", 0.0, 0.3333, 0.2295], ["H", 0.1667, 0.6667, 0.2524], ["H", 0.3333, 0.0, 0.2524], ["H", 0.1667, 0.1667, 0.2524], ["H", 0.3333, 0.5, 0.2524], ["H", 0.5, 0.8333, 0.2524], ["H", 0.5, 0.3333, 0.2524], ["H", 0.6667, 0.6667, 0.2524], ["H", 0.8333, 0.0, 0.2524], ["H", 0.6667, 0.1667, 0.2524], ["H", 0.8333, 0.5, 0.2524], ["H", 0.0, 0.8333, 0.2524], ["H", 0.0, 0.3333, 0.2524], ["O", 0.0055, 0.5114, 0.9646], ["Al", 0.1724, 0.3294, 0.7921], ["Pr", 0.2105, 0.7625, 0.7809], ["O", 0.1618, 0.3574, 0.9638], ["Pr", 0.33, 0.2324, 0.7454], ["O", 0.9026, 0.0003, 0.7189], ["Al", 0.1667, 0.9928, 0.9521], ["N", 0.0203, 0.9038, 0.6699], ["O", 0.988, 0.9969, 0.6218], ["O", 0.8303, 0.2504, 0.7459], ["O", 0.0699, 0.5786, 0.8149], ["O", 0.514, 0.5087, 0.6221], ["O", 0.6665, 0.8266, 0.9637], ["Al", 0.6587, 0.4945, 0.6358], ["Pr", 0.5714, 0.5735, 0.8163], ["O", 0.4969, 0.6909, 0.8965], ["O", 0.674, 0.3516, 0.6202], ["O", 0.416, 0.2826, 0.9096], ["Al", 0.6866, 0.6845, 0.9471], ["O", 0.349, 0.7658, 0.8266], ["O", 0.7441, 0.7733, 0.8491], ["Pr", 0.3916, 0.9547, 0.7188], ["N", 0.5116, 0.1637, 0.7428], ["Al", 0.5374, 0.3643, 0.9386], ["O", 0.0975, 0.1816, 0.8981], ["N", 0.1245, 0.8853, 0.7303], ["O", 0.6173, 0.4173, 0.6694], ["O", 0.1982, 0.5741, 0.9173], ["O", 0.1893, 0.3698, 0.7546], ["Pr", 0.3797, 0.6119, 0.7374], ["O", 0.62, 0.9751, 0.6911], ["O", 0.5669, 0.5109, 0.8679], ["Al", 0.6554, 0.6974, 0.8827], ["O", 0.7836, 0.9219, 0.7893], ["N", 0.6992, 0.2113, 0.8067], ["O", 0.329, 0.9934, 0.6713], ["O", 0.1617, 0.8308, 0.6232], ["Pr", 0.9568, 0.7347, 0.8381], ["O", 0.6424, 0.7629, 0.7297], ["Al", 0.1537, 0.8514, 0.6599], ["O", 0.1155, 0.9267, 0.9181], ["N", 0.3589, 0.0531, 0.8298], ["Al", 0.6614, 0.1484, 0.9519], ["O", 0.5095, 0.4723, 0.7426], ["O", 0.0751, 0.0108, 0.8424], ["O", 0.1752, 0.4647, 0.8581], ["O", 0.3225, 0.6649, 0.9666], ["O", 0.705, 0.8381, 0.6214], ["O", 0.1524, 0.6263, 0.7371], ["Al", 0.2306, 0.5776, 0.8288], ["O", 0.85, 0.5327, 0.8691], ["Pr", 0.5232, 0.8076, 0.652], ["Pr", 0.889, 0.8192, 0.7625], ["Pr", 0.1888, 0.1638, 0.6532], ["O", 0.7011, 0.4499, 0.9175], ["Pr", 0.9007, 0.3581, 0.8405], ["O", 0.0124, 0.2604, 0.8115], ["Pr", 0.95, 0.6633, 0.9202], ["O", 0.3678, 0.1771, 0.623], ["O", 0.8229, 0.1619, 0.9649], ["O", 0.6606, 0.0918, 0.9175], ["O", 0.3509, 0.6361, 0.6861], ["O", 0.8361, 0.6775, 0.9648], ["Al", 0.8621, 0.8444, 0.6445], ["O", 0.1192, 0.6906, 0.6794], ["O", 0.8694, 0.6036, 0.7284], ["O", 0.5056, 0.9948, 0.9655], ["Pr", 0.4195, 0.8131, 0.9233], ["Al", 0.0565, 0.6942, 0.7176], ["Pr", 0.5529, 0.1707, 0.6561], ["Al", 0.5431, 0.2078, 0.8249], ["Al", 0.0631, 0.9868, 0.7061], ["O", 0.3022, 0.6487, 0.6274], ["O", 0.2169, 0.189, 0.7918], ["Al", 0.7267, 0.8999, 0.7041], ["O", 0.8388, 0.1845, 0.6237], ["N", 0.53, 0.5069, 0.9599], ["Al", 0.1998, 0.0476, 0.8135], ["O", 0.0143, 0.0056, 0.9651], ["O", 0.0012, 0.4927, 0.6222], ["Pr", 0.7127, 0.3768, 0.7672], ["O", 0.1633, 0.817, 0.8663], ["O", 0.1661, 0.8384, 0.9661], ["N", 0.1867, 0.1854, 0.7029], ["O", 0.4563, 0.955, 0.8788], ["Pr", 0.0191, 0.2796, 0.7193], ["O", 0.7931, 0.126, 0.8675], ["O", 0.7902, 0.6263, 0.794], ["Pr", 0.8949, 0.0362, 0.9231], ["Al", 0.9955, 0.3382, 0.6357], ["Pr", 0.2406, 0.0787, 0.8821], ["Al", 0.1946, 0.5843, 0.6647], ["Pr", 0.6702, 0.0453, 0.7706], ["O", 0.5165, 0.995, 0.6233], ["Al", 0.1627, 0.5149, 0.9521], ["O", 0.3114, 0.5076, 0.8041], ["O", 0.6352, 0.294, 0.964], ["O", 0.818, 0.6648, 0.6244], ["Pr", 0.8723, 0.0266, 0.8329], ["Pr", 0.6687, 0.5755, 0.7061], ["O", 0.061, 0.3963, 0.6707], ["Al", 0.6314, 0.1071, 0.8809], ["O", 0.7251, 0.7906, 0.6739], ["O", 0.4334, 0.8343, 0.7581], ["N", 0.784, 0.7659, 0.9128], ["O", 0.1436, 0.3213, 0.6222], ["Al", 0.3341, 0.8891, 0.8493], ["O", 0.3213, 0.1503, 0.9648], ["O", 0.0875, 0.8792, 0.7954], ["Al", 0.664, 0.4256, 0.8807], ["O", 0.6176, 0.2541, 0.8641], ["O", 0.5419, 0.3556, 0.8082], ["Pr", 0.2897, 0.4334, 0.8957]]}, "definitions": "The barrier for holes is the channel's valence edge less the insulator's, and that for electrons is the insulator's conduction edge less the channel's. By our own rule, the glass's valence edge passes over one filled level for every 20 anions, which in oxides usually puts it 0.2 to 0.7 eV under the highest, and with nitrogen can put it further. Its conduction edge passes over up to as many empty levels that are spread over fewer than ten atoms.", "run_times": ["r²SCAN and HSE06 on the channel's crystal in our DFT code (8 atoms): 8 s on 16 vCPUs (Intel Xeon).", "melt, quench and vibrations of the glass with PET-MAD, 6 runs (107 atoms): 2,392 to 2,461 s each on 4 vCPUs (AMD EPYC).", "r²SCAN relaxation of the glass in our DFT code, 6 runs (107 atoms): 194 to 484 s each on 16 vCPUs (AMD EPYC, Intel Xeon).", "levels of the glass in our DFT code, once with HSE06 and twice with dielectric-dependent PBE0, 6 runs (107 atoms): 194 to 352 s each on 16 vCPUs (AMD EPYC).", "melt and quench of the insulator on the channel with PET-MAD, 10 runs (281 atoms): 1,288 to 14,490 s each on 16 vCPUs (AMD EPYC).", "r²SCAN relaxation of the stack in our DFT code, 10 runs (377 atoms): 204 to 873 s each on 16 vCPUs (AMD EPYC, Intel Xeon)."]}